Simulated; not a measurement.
{"formula": "Cu6SnWSe8", "space_group": "F-43m", "property": "point defect", "of": {"defect": "Sn on Cu's site"}, "method": {"name": "r²SCAN supercell at one k-point, searched from several starting structures in PBEsol, corrected for its size, and set against HSE06's band edges", "program": "VASP 6.6.1, with our DFT code for the band edges and the permittivity, and pydefect 0.10.1 for the correction"}, "notes": ["Charges from +3 to +1 were calculated, in a supercell of 64 atoms whose images lie 11.3 Å apart. There, at one mean-value k-point, away from Γ, VASP relaxed twelve defect structures with PBEsol, and then, with r²SCAN, the best at each charge that the defect held. A relaxation stops, often at its first step in the second functional, once it is predicted to gain under 4 meV more in the first or 8 meV in the second, and that gain is counted. One that runs out of steps may have up to 50 meV left. The size correction (after Kumagai and Oba) uses a static permittivity of 9.5, from our DFT code's perturbation theory with r²SCAN. That functional gives this crystal a direct gap of only 0.38 eV, so the permittivity is a rough one, from a coarse k-mesh that avoids the points of high symmetry.", "Only the nearest neighbours are listed, so longer bonds may be left out.", "The remaining notes are on the crystal's structure and ground state.", "r²SCAN puts Cu's and Ag's filled d levels too high, so such a compound's gap is typically 0.6 to 1.1 eV too narrow, and can close."], "caution": "Some of these results are doubtful; see the notes after them.", "values": {"host_band_gap_eV": 1.05, "stable_charges": [1, 0], "further_charges_may_be_stable": true, "transition_levels": [{"charges": "+1/0", "above_valence_band_eV": 1.03, "below_conduction_band_eV": 0.02, "kind": "shallow donor"}], "formation_energy_with_fermi_level_at_valence_band_top_eV": {"+2": 0.88, "+1": 0.65, "0": 1.69}, "formation_energy_with_fermi_level_in_mid_gap_eV": 1.18, "growth_for_these_energies": {"favours_the_defect": "most", "chemical_potentials_from_elements_at_0_K_eV": {"Sn": -0.26, "Cu": 0.0}, "in_equilibrium_with": ["elemental Cu", "solid SnSe from the Materials Project", "solid WSe₂ from the Materials Project"]}, "opposite_growth": {"chemical_potentials_from_elements_at_0_K_eV": {"Sn": -1.54, "Cu": -0.14}, "in_equilibrium_with": ["solid Cu₂WSe₄ from the Materials Project", "solid CuSe from our own calculations", "solid Cu₃Se₂ from the Materials Project"], "adds_to_formation_energy_eV": 1.13}}, "structure": {"cell": {"a": 11.293}, "sites": [["Cu", "24f", 0.2468, 0, 0], ["Sn", "4c", 0.25, 0.25, 0.25], ["W", "4a", 0, 0, 0], ["Se", "16e", 0.3816, 0.3816, 0.3816], ["Se", "16e", 0.8775, 0.8775, 0.8775]], "relaxed_in": "r²SCAN", "starting_structure": "a calculated one from the Open Quantum Materials Database"}, "ground_state": {"method": "r²SCAN", "program": "our DFT code", "energy_above_hull_meV_per_atom": 0, "magnetic_order": "none"}, "notes_on_the_results": {"notes": ["Aligned by the mean electrostatic potential, HSE06's valence-band top lies 0.54 eV below r²SCAN's, and its conduction-band bottom 0.13 eV above r²SCAN's, whose gap is 0.39 eV with the supercell's settings. These values leave out spin–orbit coupling, which narrows the ground state's gap by 0.03 eV. Unless it is said below, a deep level stays put while those edges move, so its depth changes by that edge's shift.", "The level (+1/0) is shallow: no supercell had that charge, and a hydrogen-like model with a calculated band mass of 0.15 free-electron masses binds it by roughly 0.023 eV.", "At a charge of +1, it has 6 Se at 2.72 to 3.31 Å and 2 Cu at 2.91 Å, where Cu had 4 Se at 2.42 Å and 1 W at 2.79 Å (of which 1 W is now 4.11 Å away and 1 Se is now 3.91 Å away), and lies 1.8 Å off the site.", "At a charge of +3 it or the atoms near it can rearrange, but the best such structure that was found misses being stable by 0.49 eV where it comes nearest: it has 4 Se at 2.57 to 2.71 Å, where Cu had 4 Se at 2.42 Å and 1 W at 2.79 Å (of which 1 W is now 3.42 Å away), and lies 0.4 Å off the site.", "No run was made at a charge of 0, so a deeper state there isn't ruled out. No run was made at a negative charge, since the search stops where PBEsol shows no level of the defect's own for more electrons, so such a state isn't ruled out.", "These numbers aren't settled, and are only for information. With the Fermi level at the valence-band top, the formation energy came out at 1.14 eV at a charge of +3.", "The remaining notes are on the crystal's structure and ground state.", "The ground state's band edges weren't searched for again with spin–orbit coupling, so its gap with that may be too wide."], "on_the_method": {"known_error": "This sort of defect wasn't checked systematically, but donors' levels deeper than 0.1 eV were 0.4 eV from measured ones on average, and anion vacancies' 0.6 eV; formation energies were 0.5 eV off for Schottky and Frenkel pairs, nearly all in halides, and a like calculation of neutral oxygen vacancies was 0.8 eV off."}}, "run_times": {"this_property": ["Our DFT code, r²SCAN single point (16 atoms, 3×3×3 k-mesh): 7 s on 4 vCPUs (AMD EPYC).", "Our DFT code, HSE06 single point (16 atoms, 4×4×4 k-mesh): 77 s on 16 vCPUs (AMD EPYC).", "Our DFT code, r²SCAN single point with band energies (16 atoms, 4×4×4 k-mesh, bands at 4 k-points): 15 s on 4 vCPUs (AMD EPYC).", "Our DFT code, r²SCAN DFPT permittivity and Born charges with their ground state (16 atoms, 3×3×3 k-mesh): 2.1 min on 16 vCPUs (AMD EPYC).", "Our DFT code, r²SCAN DFPT Γ-point phonons with their ground state (16 atoms, 3×3×3 k-mesh): 19 min on 16 vCPUs (AMD EPYC).", "pydefect, finite-size charge corrections, 15 runs: 2 to 4 s each on 4 vCPUs (AMD EPYC), summing to 43 s.", "Its runs, timed or not, include those on the perfect crystal, and any on an element, but not those behind its hull of competing phases."]}}